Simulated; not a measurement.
{"material": "amorphous SiO₂/largely crystalline HfO₂ with an oxide layer of 50% Ge and 50% Zr", "family": "dipole layers between amorphous silica and largely crystalline hafnia", "design": {"dopant": "Ge", "codopant": "Zr", "share": 50}, "added_cations_1e14_per_cm2": {"Ge": 3.63, "Zr": 3.63}, "method": "Learned potentials made this structure. NEP89 quenched the two films, and PET-MAD relaxed them, and then, with every mass set to 25 u, melted the middle of the stack at 5000 K, held it at 3200 K for 4.5 ps, cooled it to 1400 K in 9 ps and then to 100 K, and relaxed it. r²SCAN at 500 eV (PAW, Γ point, dipole correction) then relaxed it for up to 12 steps, towards 0.12 eV/Å. Atoms tagged 0 stayed where the potentials put them, and those tagged 2 moved as one body. The undoped stacks' and crystalline oxides' values were calculated beforehand in the DFT code, with the same PAW files. A threshold shift is the vacuum step of a blank, which is the same stack with a layer of HfO₂, less this stack's.", "check_against_measurements": "This method missed its check: for six elements, differences between mean shifts were 0.32 V off, where 0.25 was allowed and predicting no change gives 0.44. That supports a large change's direction, and not its size. The other quantities are unchecked. No measured shift was compared for Ge. No measured shift was compared for Zr.", "limits": "There is no silicon channel, gate metal or fixed charge, and the layer was put at the interface by hand. The potentials have no explicit long-range electrostatics. PET-MAD's energies favour large dipoles more than r²SCAN's do, so it probably exaggerates differences between layers. The slab's free faces can set its gap. The melt's height is fixed by an assumed volume for each oxide, which the added thickness mostly repeats.", "note": "This is one small glass. Its step scatters from glass to glass by 0.6 to 1.2 V, depending on the layer, so only the mean of many is a prediction. A state's shares are as the DFT code divides it among the atoms, and another division would give other shares.", "zero_of_the_shifts": "The blank only adds HfO₂ to HfO₂, which should shift nothing, yet its vacuum step lies 0.26 ± 0.05 V from that of the stack with no layer, for an unknown cause. So the zero of these shifts is unsure by about that much, and those from the blank were mostly more negative than the measured ones. This layer's mean shift is negative from the blank and positive from the stack with no layer, so the calculation doesn't show which way it moves a threshold.", "threshold_shift_of_all_cells_V": {"mean": -0.046, "standard_error": 0.062, "cells": 127, "mean_from_the_stack_with_no_layer": 0.218}, "r2SCAN": {"vacuum_step_hafnia_less_silica_eV": -1.551, "slab_gap_eV": 3.851, "highest_filled_state_shares": {"O": 0.96, "Si": 0.0, "Hf": 0.04, "Zr": 0.0, "Ge": 0.0}, "lowest_empty_state_shares": {"O": 0.45, "Si": 0.0, "Hf": 0.54, "Zr": 0.0, "Ge": 0.0}, "threshold_shift_V": 0.601, "largest_force_left_eV_per_angstrom": 0.325, "dopants": {"Ge": {"effective_coordination_number": 4.52, "oxygen_bond_angstrom": 1.813, "share_of_its_oxygens_on_Si": 0.39, "share_of_its_oxygens_on_Hf": 0.44}, "Zr": {"effective_coordination_number": 5.29, "oxygen_bond_angstrom": 2.081, "share_of_its_oxygens_on_Si": 0.3, "share_of_its_oxygens_on_Hf": 0.61}}, "Si_O_Si_bridges": 41, "oxygens_on_one_Si": 15, "O_O_bonds": 0}, "structure_from_the_learned_potentials": {"cell_angstrom": [10.5, 10.5, 29.0], "elements": "O O O O Si O O Si O O O Si O O Si O O Si O O O O O O O O O O Si O Si O Si O O Si O Si O O O O Si O Si O O Si O O Si Si Si O O Si O O O O O Si Si O Si Si O Si Si Si O O O O O O O O O O Hf Hf Hf Hf Hf O Hf O O Hf Hf O O O O O O O O Hf O O O Hf Hf O Hf O O Hf Hf O Hf O O Hf O O O O O O Hf O O Hf Hf Hf O O Hf Hf Hf O Hf O O O O O O O O O O O O O O O Zr Zr Ge O Ge O O Zr O Ge O O Ge O O Zr O O", "tags": "010000101011000010001100101101100111011101101010101010001111111000110110212121212221211122121222221122121221111222212111122112112111222211111221111111111111111111111111", "positions_angstrom": [[1.927, 1.31, 7.661], [7.972, 9.266, 12.269], [3.949, 4.829, 5.89], [0.362, 1.265, 5.54], [1.901, 1.433, 6.028], [4.692, 8.739, 5.406], [6.984, 6.753, 12.242], [2.369, 4.428, 6.02], [5.559, 2.495, 14.921], [0.579, 6.617, 7.464], [8.743, 5.098, 11.641], [7.008, 6.18, 13.801], [9.398, 4.539, 7.241], [5.057, 4.369, 8.09], [8.849, 8.543, 6.085], [2.846, 0.21, 5.514], [0.999, 9.897, 12.164], [0.757, 1.27, 8.777], [10.086, 7.746, 5.364], [2.122, 8.178, 5.885], [9.412, 0.715, 11.369], [8.259, 5.177, 14.148], [7.41, 8.107, 5.452], [7.438, 3.297, 8.466], [5.347, 2.637, 9.947], [5.612, 6.641, 6.699], [4.815, 7.988, 9.703], [2.505, 8.372, 10.78], [5.364, 5.053, 6.66], [9.96, 3.086, 11.769], [4.152, 5.863, 13.574], [6.166, 9.104, 7.524], [8.04, 3.655, 6.989], [1.516, 4.567, 11.596], [0.018, 4.931, 9.557], [8.966, 8.273, 9.282], [9.86, 1.13, 7.973], [8.926, 4.009, 12.843], [1.811, 2.421, 13.328], [0.902, 2.528, 9.776], [2.357, 2.89, 5.466], [8.139, 9.614, 9.665], [7.588, 5.978, 10.936], [6.804, 4.389, 6.178], [0.438, 3.802, 10.652], [1.598, 4.3, 7.475], [4.885, 8.962, 12.137], [5.981, 8.136, 6.216], [6.804, 0.825, 11.194], [1.528, 5.65, 5.265], [5.323, 1.196, 10.668], [9.491, 1.085, 6.386], [6.094, 3.83, 9.219], [8.904, 10.156, 5.934], [3.611, 9.394, 7.712], [0.962, 7.053, 5.946], [3.912, 6.976, 14.782], [10.404, 8.319, 10.077], [8.181, 6.96, 9.827], [1.184, 10.464, 9.62], [6.487, 5.009, 10.264], [8.095, 10.373, 11.094], [4.035, 7.974, 11.179], [8.875, 8.168, 7.66], [4.966, 9.235, 8.603], [0.256, 5.11, 7.979], [0.797, 5.454, 16.578], [0.772, 6.679, 15.428], [3.306, 9.262, 6.112], [1.135, 9.242, 10.671], [4.978, 0.085, 9.527], [8.444, 2.309, 6.166], [2.504, 6.581, 23.673], [2.533, 9.61, 19.83], [2.5, 1.332, 23.676], [4.408, 1.452, 11.981], [6.002, 9.021, 23.732], [3.304, 4.447, 13.728], [4.249, 1.371, 21.722], [8.011, 2.815, 15.896], [9.502, 5.21, 22.202], [4.252, 2.624, 23.306], [0.753, 7.873, 23.303], [6.948, 8.0, 20.024], [7.751, 7.874, 23.303], [0.293, 2.445, 16.431], [0.727, 9.855, 18.953], [9.56, 10.348, 20.039], [7.751, 1.374, 21.721], [0.752, 2.623, 23.304], [10.499, 2.811, 20.048], [2.503, 9.022, 23.735], [7.851, 8.886, 18.376], [0.754, 4.095, 21.915], [0.748, 1.372, 21.72], [2.502, 3.773, 23.733], [9.501, 6.578, 23.674], [7.749, 6.623, 21.719], [9.66, 4.76, 20.082], [2.185, 2.171, 17.626], [6.0, 6.58, 23.673], [9.502, 3.769, 23.727], [9.508, 0.054, 17.337], [2.504, 10.46, 22.207], [6.409, 9.126, 13.376], [6.002, 1.331, 23.676], [6.002, 5.21, 22.202], [0.177, 7.685, 18.503], [1.182, 5.968, 14.028], [7.914, 0.478, 18.794], [4.327, 9.691, 18.954], [7.752, 9.347, 21.916], [6.002, 10.46, 22.206], [9.503, 9.018, 23.727], [6.003, 3.772, 23.73], [8.949, 7.369, 17.521], [4.25, 6.621, 21.716], [9.156, 1.119, 14.417], [1.094, 1.369, 19.187], [1.033, 3.754, 18.613], [5.364, 6.136, 17.138], [4.252, 4.094, 21.916], [4.252, 7.872, 23.304], [6.667, 0.314, 14.307], [2.959, 6.469, 17.769], [7.752, 2.624, 23.304], [3.822, 1.888, 13.833], [7.767, 4.513, 19.137], [4.252, 9.345, 21.917], [2.709, 5.333, 19.976], [4.524, 5.216, 18.766], [1.286, 5.779, 18.669], [9.504, 10.46, 22.204], [0.756, 9.346, 21.917], [2.502, 5.209, 22.203], [7.752, 4.096, 21.914], [8.684, 2.476, 19.188], [7.985, 6.58, 19.128], [6.072, 5.235, 20.107], [8.682, 5.217, 17.362], [6.204, 10.151, 19.956], [9.502, 1.328, 23.676], [0.751, 6.621, 21.719], [0.816, 0.128, 14.809], [5.648, 5.304, 13.856], [1.737, 7.943, 15.721], [10.246, 3.886, 13.963], [5.164, 7.822, 19.33], [6.17, 3.749, 18.119], [4.071, 8.892, 16.962], [0.168, 1.048, 12.845], [2.53, 9.777, 15.579], [10.127, 0.863, 15.905], [3.208, 1.887, 15.892], [7.312, 1.937, 14.477], [7.743, 2.898, 13.06], [1.677, 0.005, 17.27], [5.211, 2.331, 17.013], [6.862, 7.579, 14.613], [4.089, 7.141, 16.537], [3.96, 6.58, 12.112], [9.743, 7.232, 15.674], [1.533, 4.3, 13.33], [3.641, 3.614, 17.885], [6.583, 0.965, 17.474], [9.491, 4.093, 15.921], [3.708, 10.452, 14.185], [3.994, 1.064, 18.246]]}, "structure_after_r2SCAN": {"cell_angstrom": [10.5, 10.5, 29.0], "elements": "O O O O Si O O Si O O O Si O O Si O O Si O O O O O O O O O O Si O Si O Si O O Si O Si O O O O Si O Si O O Si O O Si Si Si O O Si O O O O O Si Si O Si Si O Si Si Si O O O O O O O O O O Hf Hf Hf Hf Hf O Hf O O Hf Hf O O O O O O O O Hf O O O Hf Hf O Hf O O Hf Hf O Hf O O Hf O O O O O O Hf O O Hf Hf Hf O O Hf Hf Hf O Hf O O O O O O O O O O O O O O O Zr Zr Ge O Ge O O Zr O Ge O O Ge O O Zr O O", "tags": "010000101011000010001100101101100111011101101010101010001111111000110110212121212221211122121222221122121221111222212111122112112111222211111221111111111111111111111111", "positions_angstrom": [[1.927, 1.31, 7.661], [7.955, 9.258, 12.231], [3.949, 4.829, 5.89], [0.362, 1.265, 5.54], [1.901, 1.433, 6.028], [4.692, 8.739, 5.406], [6.859, 6.793, 12.348], [2.369, 4.428, 6.02], [5.242, 2.453, 14.603], [0.579, 6.617, 7.464], [8.67, 5.213, 11.679], [6.837, 6.106, 13.874], [9.398, 4.539, 7.241], [5.057, 4.369, 8.09], [8.849, 8.543, 6.085], [2.846, 0.21, 5.514], [0.878, 9.869, 12.051], [0.757, 1.27, 8.777], [10.086, 7.746, 5.364], [2.122, 8.178, 5.885], [9.304, 0.747, 11.12], [8.07, 5.094, 14.137], [7.41, 8.107, 5.452], [7.438, 3.297, 8.466], [5.398, 2.653, 9.932], [5.612, 6.641, 6.699], [4.811, 7.99, 9.685], [2.471, 8.368, 10.717], [5.364, 5.053, 6.66], [9.771, 3.124, 11.668], [3.946, 5.927, 13.488], [6.166, 9.104, 7.524], [8.04, 3.655, 6.989], [1.409, 4.574, 11.502], [-0.078, 4.933, 9.527], [8.881, 8.29, 9.268], [9.86, 1.13, 7.973], [8.751, 4.015, 12.78], [1.592, 2.461, 13.13], [0.856, 2.504, 9.803], [2.357, 2.89, 5.466], [7.993, 9.6, 9.613], [7.487, 6.051, 10.987], [6.804, 4.389, 6.178], [0.323, 3.798, 10.601], [1.598, 4.3, 7.475], [4.862, 8.879, 12.13], [5.981, 8.136, 6.216], [6.675, 0.764, 11.26], [1.528, 5.65, 5.265], [5.272, 1.206, 10.59], [9.491, 1.085, 6.386], [6.107, 3.866, 9.217], [8.904, 10.156, 5.934], [3.611, 9.394, 7.712], [0.962, 7.053, 5.946], [3.67, 7.146, 14.529], [10.332, 8.319, 10.015], [8.06, 7.03, 9.874], [1.184, 10.439, 9.562], [6.439, 5.043, 10.29], [7.989, 10.362, 11.034], [3.985, 7.942, 11.125], [8.875, 8.168, 7.66], [4.966, 9.235, 8.603], [0.256, 5.11, 7.979], [0.351, 5.581, 16.177], [0.379, 6.811, 15.065], [3.306, 9.262, 6.112], [1.088, 9.209, 10.589], [4.984, 0.104, 9.456], [8.444, 2.309, 6.166], [1.727, 6.544, 23.176], [1.76, 9.667, 19.485], [1.723, 1.295, 23.178], [4.191, 1.457, 11.748], [5.225, 8.984, 23.234], [3.04, 4.549, 13.718], [3.472, 1.334, 21.224], [7.821, 2.671, 15.664], [8.726, 5.173, 21.704], [3.475, 2.588, 22.808], [-0.024, 7.836, 22.806], [6.358, 8.1, 19.504], [6.974, 7.837, 22.806], [0.058, 2.235, 15.973], [-0.011, 9.806, 18.509], [8.802, 10.28, 19.577], [6.974, 1.337, 21.223], [-0.024, 2.586, 22.807], [9.81, 2.889, 19.55], [1.726, 8.985, 23.238], [7.152, 8.96, 17.806], [-0.023, 4.058, 21.418], [-0.029, 1.336, 21.222], [1.726, 3.736, 23.236], [8.724, 6.541, 23.176], [6.972, 6.587, 21.221], [8.986, 4.881, 19.578], [1.653, 2.097, 17.33], [5.224, 6.544, 23.176], [8.726, 3.732, 23.229], [8.978, 0.047, 16.949], [1.728, 10.423, 21.709], [6.4, 8.988, 13.33], [5.225, 1.295, 23.178], [5.225, 5.173, 21.705], [-0.685, 7.756, 18.042], [0.856, 6.108, 13.69], [7.253, 0.517, 18.326], [3.615, 9.698, 18.7], [6.975, 9.31, 21.418], [5.225, 10.424, 21.708], [8.726, 8.981, 23.229], [5.226, 3.735, 23.233], [8.109, 7.431, 16.79], [3.473, 6.585, 21.219], [8.883, 1.081, 14.023], [0.404, 1.427, 18.771], [0.1, 3.792, 17.912], [4.336, 6.075, 16.897], [3.475, 4.058, 21.419], [3.475, 7.835, 22.806], [6.452, 0.239, 14.154], [2.119, 6.718, 17.775], [6.976, 2.588, 22.807], [3.544, 1.877, 13.531], [7.038, 4.589, 18.626], [3.475, 9.308, 21.419], [1.686, 5.122, 19.576], [3.566, 5.303, 18.556], [0.308, 5.872, 18.3], [8.727, 10.423, 21.706], [-0.021, 9.309, 21.42], [1.726, 5.173, 21.706], [6.975, 4.06, 21.417], [8.026, 2.505, 18.776], [7.053, 6.617, 18.428], [5.289, 5.056, 19.618], [8.327, 5.321, 16.971], [5.557, 10.222, 19.489], [8.726, 1.291, 23.179], [-0.026, 6.584, 21.222], [0.455, -0.072, 14.495], [5.422, 5.347, 13.871], [1.532, 7.89, 15.535], [10.078, 3.906, 13.885], [4.526, 7.876, 19.092], [5.773, 3.774, 17.417], [3.536, 8.954, 16.747], [0.018, 1.04, 12.625], [2.262, 9.933, 15.301], [9.753, 0.72, 15.532], [2.811, 1.699, 15.604], [7.033, 1.916, 14.248], [7.491, 2.968, 12.887], [1.134, -0.037, 16.953], [4.661, 2.341, 16.663], [6.858, 7.461, 14.835], [3.168, 7.226, 16.29], [3.88, 6.508, 11.957], [9.462, 7.552, 15.248], [1.305, 4.389, 13.226], [3.02, 3.609, 17.592], [5.967, 0.927, 16.966], [9.316, 3.96, 15.863], [3.352, 10.459, 13.816], [3.432, 1.079, 18.002]]}, "run_times": ["melt and quench of 2 cells with the learned potential PET-MAD, 64 runs (168 atoms): 2,109 to 6,136 s each on 4 vCPUs (AMD EPYC, Intel Xeon).", "r²SCAN relaxation, 128 runs (168 atoms): 109 to 1,569 s each on 16 vCPUs (AMD EPYC, Intel Xeon).", "HSE06 single point, 4 runs (168 atoms): 424 to 1,477 s each on 16 vCPUs (AMD EPYC, Intel Xeon)."]}